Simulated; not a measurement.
{"subject": "Diffusion of F along the Σ5 (310)[001] symmetric tilt boundary of Al (fcc)", "series": ["Solutes and the host's own atoms diffusing along the Σ5 (310)[001] symmetric tilt boundary of Al (fcc), in which the moving element changes", "Diffusion of F along grain boundaries of Al (fcc), in which the boundary changes", "Diffusion of F along the Σ5 (310)[001] symmetric tilt boundary of metals, in which the host changes"], "method": "Plane-wave PAW r²SCAN, at a cutoff of 570 eV, with no spin–orbit coupling, zero-point energy, tunnelling or entropy. The periodic cell has 176 sites and one defect, 10.2 Å from its images. Its size is fixed, as are the atoms at its second boundary, 14.3 Å away. The perfect crystal's cell has 108 sites, and meshes that are about as dense. A learned potential proposed the defect's forms and the hops between them, some of several atoms at once, within about 4.5 Å of the boundary. An optimiser of ours then relaxed on r²SCAN's forces the forms that might be lowest, and the forms and saddles of the lowest routes, aiming at 0.03 eV/Å, on 4 k-points and with a Gaussian smearing of 0.25 eV. Those runs had no spin. It passed by those of the host's hops that the potential, corrected by the case's DFT results, put about 0.3 eV or more under their route's top. Hops in which atoms pass from site to site in a ring round the cell were left out. Each relaxed hop was traced from end to end, in steps that move no atom by more than about 1 Å, so a short one may have no points but its ends and its top. No frequencies were calculated. Each energy is a single point on 19 k-points, with a search for lower electronic states, extrapolated from a smearing of 0.15 eV. There the program solves a few k-points and interpolates to the rest, and the search's trials take a coarser mesh. The other methods are such single points on r²SCAN's deciding structures, on 19 k-points, scaled to their own volume of Al: PBEsol (510 eV, lengths × 1.0048) and RPBE (510 eV, lengths × 1.0177). Lengths, charges and moments are r²SCAN's. A route is a chain of hops that carries F on without end, at least partly along the named direction, and its migration barrier is its highest point over that defect's lowest form. A guest and its vacancy or extra atom travel together, within about half the cell's width, so routes on which they part are left out. Each activation energy counts from the lowest state in its own cell, so where the boundary binds the mover it can have a higher one than the crystal and still carry more. An activation energy adds the cost of forming that defect from the lowest state of F in the same cell, with the host's atoms taken from or given to the perfect crystal.", "known_errors": "In random cases without a gap, a second search, twice as hard and on another potential, changed the easiest direction's value by 0.03 eV on average (2% of the mean value), and by over 0.1 eV in 4 of 32, and the other direction's by 0.02 eV on average (1% of the mean value), and by over 0.1 eV in 3 of 32. In tests, mostly of metals' grain boundaries, a new search in a cell of about twice the area changed the easiest direction's value by 0.15 eV on average (8% of the mean value), and by over 0.1 eV in 7 of 12, and the other direction's by 0.13 eV on average (6% of the mean value), and by over 0.1 eV in 3 of 11. One ordered boundary or interface at 0 K isn't a real one, which is more disordered and has many routes.", "lab_check": "This sort missed its lab check, of activation energies in metals. Differences between guests in one metal were off by 0.41 eV, or 148% of their measured size. Differences between metals' self-diffusion were off by 0.50 eV, or 54% of their measured size. Most guests' measurements are of the triple product, which includes segregation, and were compared with the route's top over the guest in the perfect crystal. The median of three of our higher-energy boundaries stood for a polycrystal. Each was taken in its easiest direction, though a real polycrystal needs the harder ones too.", "clean_boundary": {"method": "r²SCAN", "crystal": "fcc", "sigma": 5, "disorientation_deg": 36.87, "energy_J_m2": 0.631, "excess_volume_A": 0.43, "work_of_separation_J_m2": 1.7, "roomiest_hole_radius_A": 2.3, "roomiest_hole_radius_in_the_bulk_A": 2.0, "repeat_in_coincidence_cells": 1, "found_by": "A search of 11,416 trials on interatomic potentials, ranked by the learned PET-MAD, varied the grains' slide, the boundary's number of atoms and its repeat, at the crystal's composition. r²SCAN relaxed the lowest candidates, and this is the lowest of those that ended soundly, or the simplest that ties with it."}, "in_the_perfect_crystal": [{"defect": "F on a site", "searched": {"PET-MAD": {"starts": 5, "forms": 1}, "r²SCAN": {"forms": 1}}, "forms": [{"form": "A", "F": {"neighbours_A": {"Al": [1.94, 1.94, 1.94]}, "next_atom_beyond_those_A": 3.23, "Voronoi_volume_A3": 14.9, "from_the_nearest_Al_site_A": 1.55}, "over_the_lowest_form_eV": {"r²SCAN": 0.0}}], "lowest_form_over_the_lowest_state_of_F_here_eV": {"r²SCAN": 0.0, "PBEsol": 0.0, "RPBE": 0.0}}, {"defect": "F in place of Al, with one Al vacancy", "searched": {"PET-MAD": {"starts": 20, "forms": 9, "paths": 251}, "r²SCAN": {"forms": 3, "paths": 5, "further_tops_looked_at": 5}}, "forms": [{"form": "A", "F": {"neighbours_A": {"Al": [1.83, 1.83]}, "next_atom_beyond_those_A": 3.18, "Voronoi_volume_A3": 18.3, "from_the_nearest_Al_site_A": 1.66}, "emptiest_Al_site_before_it_was_emptied": {"neighbours_A": {"Al": [2.82, 2.82, 2.82, 2.82, 2.82, 2.82, 2.82, 2.82, 2.82, 2.82, 2.82, 2.82]}, "next_atom_beyond_those_A": 3.99, "Voronoi_volume_A3": 15.9}, "nearest_atom_to_that_site_now_A": 1.66, "F_to_that_A": 1.66, "over_the_lowest_form_eV": {"r²SCAN": 0.0}}], "lowest_form_over_the_lowest_state_of_F_here_eV": {"r²SCAN": 0.1, "PBEsol": 0.21, "RPBE": 0.05}, "main_hops": [{"hop": 1, "between_forms": ["A", "A"], "atoms_that_move_A": [["Al", 2.83]], "Al_at_the_top": {"neighbours_A": {"F": [1.89]}, "next_atom_beyond_those_A": 2.55, "Voronoi_volume_A3": 18.1}, "top_over_its_two_ends_eV": {"r²SCAN": [1.01, 1.01]}, "top_over_the_lowest_form_eV": {"r²SCAN": 1.01}}], "lowest_route_in_any_direction": {"hops_in_a_repeat": 6, "repeat_A": 2.83, "highest_hop": 1, "migration_barrier_eV": {"r²SCAN": 1.01, "PBEsol": 0.84, "RPBE": 0.87}}}, {"defect": "F as an interstitial", "searched": {"PET-MAD": {"starts": 19, "forms": 1, "paths": 5}, "r²SCAN": {"forms": 1, "paths": 1}}, "forms": [{"form": "A", "F": {"neighbours_A": {"Al": [1.99, 2.0, 2.0, 2.0]}, "next_atom_beyond_those_A": 3.3, "Voronoi_volume_A3": 11.7}, "over_the_lowest_form_eV": {"r²SCAN": 0.0}}], "lowest_form_over_the_lowest_state_of_F_here_eV": {"r²SCAN": 0.3, "PBEsol": 0.15, "RPBE": 0.28}, "main_hops": [{"hop": 1, "between_forms": ["A", "A"], "atoms_that_move_A": [["F", 2.0]], "F_at_the_top": {"neighbours_A": {"Al": [1.79, 1.79]}, "next_atom_beyond_those_A": 2.63, "Voronoi_volume_A3": 11.7}, "top_over_its_two_ends_eV": {"r²SCAN": [0.57, 0.57]}, "top_over_the_lowest_form_eV": {"r²SCAN": 0.57}}], "lowest_route_in_any_direction": {"hops_in_a_repeat": 2, "repeat_A": 2.83, "highest_hop": 1, "migration_barrier_eV": {"r²SCAN": 0.57, "PBEsol": 0.49, "RPBE": 0.43}}}], "at_the_boundary": [{"defect": "F on a site", "searched": {"PET-MAD": {"starts": 24, "forms": 8}, "r²SCAN": {"forms": 2}}, "forms": [{"form": "A", "F": {"height_A": 0.19, "neighbours_A": {"Al": [1.82, 1.84]}, "next_atom_beyond_those_A": 3.06, "Voronoi_volume_A3": 17.0, "from_the_nearest_Al_site_A": 1.58}, "over_the_lowest_form_eV": {"r²SCAN": 0.0}}, {"form": "B", "F": {"height_A": 0.0, "neighbours_A": {"Al": [1.85, 1.85]}, "next_atom_beyond_those_A": 3.26, "Voronoi_volume_A3": 18.9, "from_the_nearest_Al_site_A": 1.39}, "over_the_lowest_form_eV": {"r²SCAN": 0.08}}], "lowest_form_over_the_lowest_state_of_F_here_eV": {"r²SCAN": 0.0, "PBEsol": 0.0, "RPBE": 0.0}}, {"defect": "F in place of Al, with one Al vacancy", "searched": {"PET-MAD": {"starts": 175, "forms": 201, "paths": 611}, "r²SCAN": {"forms": 23, "paths": 17, "further_tops_looked_at": 27}}, "forms": [{"form": "A", "F": {"height_A": 1.55, "neighbours_A": {"Al": [1.84, 1.85]}, "next_atom_beyond_those_A": 3.14, "Voronoi_volume_A3": 20.4, "from_the_nearest_Al_site_A": 1.61}, "emptiest_Al_site_before_it_was_emptied": {"height_A": 0.0, "neighbours_A": {"Al": [2.87, 2.87, 2.97, 2.97, 2.97, 2.97, 3.15, 3.15, 3.18, 3.18, 3.18, 3.18, 3.25, 3.25]}, "next_atom_beyond_those_A": 3.99, "Voronoi_volume_A3": 19.9}, "nearest_atom_to_that_site_now_A": 1.91, "F_to_that_A": 1.91, "over_the_lowest_form_eV": {"r²SCAN": 0.0}}, {"form": "B", "F": {"height_A": 0.5, "neighbours_A": {"Al": [1.82, 1.93]}, "next_atom_beyond_those_A": 2.98, "Voronoi_volume_A3": 20.0, "from_the_nearest_Al_site_A": 1.43}, "emptiest_Al_site_before_it_was_emptied": {"height_A": 0.0, "neighbours_A": {"Al": [2.87, 2.87, 2.97, 2.97, 2.97, 2.97, 3.15, 3.15, 3.18, 3.18, 3.18, 3.18, 3.25, 3.25]}, "next_atom_beyond_those_A": 3.99, "Voronoi_volume_A3": 19.9}, "nearest_atom_to_that_site_now_A": 1.58, "F_to_that_A": 1.58, "over_the_lowest_form_eV": {"r²SCAN": 0.08}}, {"form": "C", "F": {"height_A": 0.29, "neighbours_A": {"Al": [1.72]}, "next_atom_beyond_those_A": 2.87, "Voronoi_volume_A3": 21.7, "from_the_nearest_Al_site_A": 1.48}, "emptiest_Al_site_before_it_was_emptied": {"height_A": 1.29, "neighbours_A": {"Al": [2.57, 2.71, 2.73, 2.73, 2.77, 2.79, 2.83, 2.83, 2.97, 2.97]}, "next_atom_beyond_those_A": 3.87, "Voronoi_volume_A3": 16.9}, "nearest_atom_to_that_site_now_A": 1.59, "F_to_that_A": 1.59, "over_the_lowest_form_eV": {"r²SCAN": 0.1}}, {"form": "D", "F": {"height_A": 0.88, "neighbours_A": {"Al": [1.82, 1.86]}, "next_atom_beyond_those_A": 3.19, "Voronoi_volume_A3": 19.3, "from_the_nearest_Al_site_A": 1.59}, "emptiest_Al_site_before_it_was_emptied": {"height_A": 1.79, "neighbours_A": {"Al": [2.74, 2.74, 2.8, 2.81, 2.81, 2.83, 2.83, 2.85, 2.85, 2.85, 3.15]}, "next_atom_beyond_those_A": 3.59, "Voronoi_volume_A3": 17.2}, "nearest_atom_to_that_site_now_A": 1.92, "F_to_that_A": 1.92, "over_the_lowest_form_eV": {"r²SCAN": 0.12}}, {"form": "E", "F": {"height_A": 1.03, "neighbours_A": {"Al": [1.8, 1.85]}, "next_atom_beyond_those_A": 3.14, "Voronoi_volume_A3": 20.5, "from_the_nearest_Al_site_A": 1.7}, "emptiest_Al_site_before_it_was_emptied": {"height_A": 0.0, "neighbours_A": {"Al": [2.87, 2.87, 2.97, 2.97, 2.97, 2.97, 3.15, 3.15, 3.18, 3.18, 3.18, 3.18, 3.25, 3.25]}, "next_atom_beyond_those_A": 3.99, "Voronoi_volume_A3": 19.9}, "nearest_atom_to_that_site_now_A": 1.86, "F_to_that_A": 1.86, "over_the_lowest_form_eV": {"r²SCAN": 0.13}}, {"form": "F", "F": {"height_A": 0.96, "neighbours_A": {"Al": [1.83, 1.84]}, "next_atom_beyond_those_A": 3.23, "Voronoi_volume_A3": 20.2, "from_the_nearest_Al_site_A": 1.55}, "emptiest_Al_site_before_it_was_emptied": {"height_A": 0.0, "neighbours_A": {"Al": [2.87, 2.87, 2.97, 2.97, 2.97, 2.97, 3.15, 3.15, 3.18, 3.18, 3.18, 3.18, 3.25, 3.25]}, "next_atom_beyond_those_A": 3.99, "Voronoi_volume_A3": 19.9}, "nearest_atom_to_that_site_now_A": 1.94, "F_to_that_A": 1.94, "over_the_lowest_form_eV": {"r²SCAN": 0.19}}, {"form": "G", "F": {"height_A": 1.04, "neighbours_A": {"Al": [1.81, 1.86]}, "next_atom_beyond_those_A": 3.1, "Voronoi_volume_A3": 20.3, "from_the_nearest_Al_site_A": 1.71}, "emptiest_Al_site_before_it_was_emptied": {"height_A": 0.0, "neighbours_A": {"Al": [2.87, 2.87, 2.97, 2.97, 2.97, 2.97, 3.15, 3.15, 3.18, 3.18, 3.18, 3.18, 3.25, 3.25]}, "next_atom_beyond_those_A": 3.99, "Voronoi_volume_A3": 19.9}, "nearest_atom_to_that_site_now_A": 1.84, "F_to_that_A": 1.84, "over_the_lowest_form_eV": {"r²SCAN": 0.2}}, {"form": "H", "F": {"height_A": 0.25, "neighbours_A": {"Al": [1.83, 1.84]}, "next_atom_beyond_those_A": 2.96, "Voronoi_volume_A3": 17.0, "from_the_nearest_Al_site_A": 1.56}, "emptiest_Al_site_before_it_was_emptied": {"height_A": 1.29, "neighbours_A": {"Al": [2.57, 2.71, 2.73, 2.73, 2.77, 2.79, 2.83, 2.83, 2.97, 2.97]}, "next_atom_beyond_those_A": 3.87, "Voronoi_volume_A3": 16.9}, "nearest_atom_to_that_site_now_A": 2.32, "F_to_that_A": 3.22, "over_the_lowest_form_eV": {"r²SCAN": 0.27}}], "lowest_form_over_the_lowest_state_of_F_here_eV": {"r²SCAN": 0.31, "PBEsol": 0.48, "RPBE": 0.28}, "main_hops": [{"hop": 1, "between_forms": ["one that isn't listed", "one that isn't listed"], "atoms_that_move_A": [["Al", 1.35], ["F", 0.98]], "F_at_the_top": {"height_A": 0.0, "neighbours_A": {"Al": [1.77]}, "next_atom_beyond_those_A": 2.4, "Voronoi_volume_A3": 19.1}, "top_over_the_lowest_form_eV": {"r²SCAN": 0.48}}, {"hop": 2, "between_forms": ["one that isn't listed", "one that isn't listed"], "atoms_that_move_A": [["Al", 2.02]], "Al_at_the_top": {"height_A": 0.01, "neighbours_A": {"F": [2.4], "Al": [2.86, 2.96, 2.99, 2.99, 3.11, 3.12, 3.14, 3.15, 3.21, 3.22, 3.28]}, "next_atom_beyond_those_A": 3.29, "Voronoi_volume_A3": 19.2}, "top_over_the_lowest_form_eV": {"r²SCAN": 0.48}}, {"hop": 3, "between_forms": ["one that isn't listed", "one that isn't listed"], "atoms_that_move_A": [["Al", 1.89]], "Al_at_the_top": {"height_A": 0.71, "neighbours_A": {"F": [1.8]}, "next_atom_beyond_those_A": 2.69, "Voronoi_volume_A3": 19.8}, "top_over_the_lowest_form_eV": {"r²SCAN": 0.5}}, {"hop": 4, "between_forms": ["H", "H"], "atoms_that_move_A": [["F", 1.99]], "F_at_the_top": {"height_A": 0.66, "neighbours_A": {"Al": [1.77]}, "next_atom_beyond_those_A": 2.35, "Voronoi_volume_A3": 17.7}, "top_over_its_two_ends_eV": {"r²SCAN": [0.25, 0.25]}, "top_over_the_lowest_form_eV": {"r²SCAN": 0.51}}, {"hop": 5, "between_forms": ["one that isn't listed", "one that isn't listed"], "atoms_that_move_A": [["F", 2.6], ["Al", 1.24]], "F_at_the_top": {"height_A": 0.74, "neighbours_A": {"Al": [1.74]}, "next_atom_beyond_those_A": 2.47, "Voronoi_volume_A3": 17.8}, "top_over_the_lowest_form_eV": {"r²SCAN": 0.75}}, {"hop": 6, "between_forms": ["E", "D"], "atoms_that_move_A": [["Al", 2.77], ["F", 1.89]], "F_at_the_top": {"height_A": 0.76, "neighbours_A": {"Al": [1.86, 1.86]}, "next_atom_beyond_those_A": 2.54, "Voronoi_volume_A3": 18.1}, "top_over_its_two_ends_eV": {"r²SCAN": [0.67, 0.68]}, "top_over_the_lowest_form_eV": {"r²SCAN": 0.8}}, {"hop": 7, "between_forms": ["G", "F"], "atoms_that_move_A": [["Al", 2.71]], "Al_at_the_top": {"height_A": 0.65, "neighbours_A": {"F": [1.76]}, "next_atom_beyond_those_A": 2.53, "Voronoi_volume_A3": 17.1}, "top_over_its_two_ends_eV": {"r²SCAN": [0.64, 0.65]}, "top_over_the_lowest_form_eV": {"r²SCAN": 0.85}}], "lowest_route_along_[001]": {"hops_in_a_repeat": 9, "repeat_A": {"[001]": 3.99, "[1-30]": 0.0}, "highest_hop": 4, "migration_barrier_eV": {"r²SCAN": 0.51, "PBEsol": 0.4, "RPBE": 0.45}}, "lowest_route_along_[1-30]": {"hops_in_a_repeat": 16, "repeat_A": {"[001]": 4.0, "[1-30]": 6.32}, "highest_hop": 7, "migration_barrier_eV": {"r²SCAN": 0.85, "PBEsol": 0.79, "RPBE": 0.73}}}, {"defect": "F as an interstitial", "searched": {"PET-MAD": {"starts": 69, "forms": 15, "paths": 432}, "r²SCAN": {"forms": 5, "paths": 14, "further_tops_looked_at": 60}}, "forms": [{"form": "A", "F": {"height_A": 0.01, "neighbours_A": {"Al": [1.84, 2.02, 2.03]}, "next_atom_beyond_those_A": 3.2, "Voronoi_volume_A3": 14.2}, "over_the_lowest_form_eV": {"r²SCAN": 0.0}}, {"form": "B", "F": {"height_A": 0.42, "neighbours_A": {"Al": [1.77, 1.95]}, "next_atom_beyond_those_A": 2.69, "Voronoi_volume_A3": 15.0}, "over_the_lowest_form_eV": {"r²SCAN": 0.0}}, {"form": "C", "F": {"height_A": 0.55, "neighbours_A": {"Al": [1.83, 1.9]}, "next_atom_beyond_those_A": 2.35, "Voronoi_volume_A3": 13.4}, "over_the_lowest_form_eV": {"r²SCAN": 0.36}}, {"form": "D", "F": {"height_A": 0.69, "neighbours_A": {"Al": [1.84, 2.01, 2.02]}, "next_atom_beyond_those_A": 2.77, "Voronoi_volume_A3": 13.2}, "over_the_lowest_form_eV": {"r²SCAN": 0.5}}, {"form": "E", "F": {"height_A": 0.54, "neighbours_A": {"Al": [1.79, 1.88]}, "next_atom_beyond_those_A": 2.61, "Voronoi_volume_A3": 13.8}, "over_the_lowest_form_eV": {"r²SCAN": 0.51}}], "lowest_form_over_the_lowest_state_of_F_here_eV": {"r²SCAN": 0.15, "PBEsol": 0.02, "RPBE": 0.11}, "main_hops": [{"hop": 1, "between_forms": ["B", "B"], "atoms_that_move_A": [["F", 0.94]], "F_at_the_top": {"height_A": 0.4, "neighbours_A": {"Al": [1.73]}, "next_atom_beyond_those_A": 2.41, "Voronoi_volume_A3": 15.3}, "top_over_its_two_ends_eV": {"r²SCAN": [0.07, 0.07]}, "top_over_the_lowest_form_eV": {"r²SCAN": 0.07}}, {"hop": 2, "between_forms": ["B", "B"], "atoms_that_move_A": [["F", 3.06], ["Al", 0.9], ["Al", 0.9]], "F_at_the_top": {"height_A": 0.0, "neighbours_A": {"Al": [1.78, 1.78]}, "next_atom_beyond_those_A": 2.75, "Voronoi_volume_A3": 15.2}, "top_over_its_two_ends_eV": {"r²SCAN": [0.34, 0.34]}, "top_over_the_lowest_form_eV": {"r²SCAN": 0.34}}, {"hop": 3, "between_forms": ["B", "C"], "atoms_that_move_A": [["F", 1.72]], "F_at_the_top": {"height_A": 0.65, "neighbours_A": {"Al": [1.75]}, "next_atom_beyond_those_A": 2.3, "Voronoi_volume_A3": 14.0}, "top_over_its_two_ends_eV": {"r²SCAN": [0.45, 0.08]}, "top_over_the_lowest_form_eV": {"r²SCAN": 0.45}}, {"hop": 4, "between_forms": ["E", "D"], "atoms_that_move_A": [["Al", 0.42]], "Al_at_the_top": {"height_A": 0.14, "neighbours_A": {"Al": [2.85, 2.89, 2.92, 2.93, 2.96, 3.0, 3.12, 3.14, 3.14, 3.15, 3.34, 3.38, 3.38, 3.43], "F": [3.38]}, "next_atom_beyond_those_A": 3.93, "Voronoi_volume_A3": 20.2}, "top_over_its_two_ends_eV": {"r²SCAN": [0.0, 0.01]}, "top_over_the_lowest_form_eV": {"r²SCAN": 0.51}}, {"hop": 5, "between_forms": ["D", "B"], "atoms_that_move_A": [["F", 2.53]], "F_at_the_top": {"height_A": 1.34, "neighbours_A": {"Al": [1.83, 1.89]}, "next_atom_beyond_those_A": 2.39, "Voronoi_volume_A3": 13.7}, "top_over_its_two_ends_eV": {"r²SCAN": [0.06, 0.56]}, "top_over_the_lowest_form_eV": {"r²SCAN": 0.56}}, {"hop": 6, "between_forms": ["C", "E"], "atoms_that_move_A": [["F", 2.18]], "F_at_the_top": {"height_A": 0.68, "neighbours_A": {"Al": [1.78, 1.84]}, "next_atom_beyond_those_A": 2.72, "Voronoi_volume_A3": 14.3}, "top_over_its_two_ends_eV": {"r²SCAN": [0.23, 0.08]}, "top_over_the_lowest_form_eV": {"r²SCAN": 0.59}}], "lowest_route_along_[001]": {"hops_in_a_repeat": 2, "repeat_A": {"[001]": 4.0, "[1-30]": 0.0}, "highest_hop": 2, "migration_barrier_eV": {"r²SCAN": 0.34, "PBEsol": 0.38, "RPBE": 0.3}}, "lowest_route_along_[1-30]": {"hops_in_a_repeat": 5, "repeat_A": {"[001]": 0.0, "[1-30]": 6.32}, "highest_hop": 6, "migration_barrier_eV": {"r²SCAN": 0.59, "PBEsol": 0.56, "RPBE": 0.5}}}], "result": {"in the perfect crystal": {"carried_in_r²SCAN_by": "F as an interstitial", "activation_energy_eV": {"r²SCAN": 0.86, "PBEsol": 0.64, "RPBE": 0.71}}, "along [001]": {"carried_in_r²SCAN_by": "F as an interstitial", "activation_energy_eV": {"r²SCAN": 0.49, "PBEsol": 0.4, "RPBE": 0.4}}, "along [1-30]": {"carried_in_r²SCAN_by": "F as an interstitial", "activation_energy_eV": {"r²SCAN": 0.74, "PBEsol": 0.58, "RPBE": 0.61}}, "segregation_energy_eV_negative_if_bound": {"r²SCAN": -0.73, "PBEsol": -0.56, "RPBE": -0.58}, "easiest_top_over_the_lowest_state_in_the_perfect_crystal_eV": {"r²SCAN": -0.24, "PBEsol": -0.16, "RPBE": -0.17}, "easiest_direction_less_the_perfect_crystal_eV": {"r²SCAN": -0.38, "PBEsol": -0.24, "RPBE": -0.31}, "agreement": "The methods agree on the sign. In r²SCAN, PBEsol and RPBE the activation energy is lower along the boundary. They span 0.14 eV, or 37% of the largest.", "with_the_segregation_energy_counted": {"about": "That difference plus the segregation energy is the change in the activation energy of the flux of F, while it's dilute and in equilibrium with the perfect crystal. A strongly bound one soon fills its sites, and then gains less.", "easiest_direction_less_the_perfect_crystal_eV": {"r²SCAN": -1.11, "PBEsol": -0.8, "RPBE": -0.88}, "agreement": "The methods agree on the sign. In r²SCAN, PBEsol and RPBE that flux has a lower activation energy along the boundary. They span 0.31 eV, or 28% of the largest."}, "log10_rates": {"about": "The common logarithm of (kT/h) exp(−E/kT), per second, with that activation energy as E. The prefactor is assumed, and entropies and correlation are left out, so it may be off by a few powers of ten.", "at_100_C": {"easiest direction": {"r²SCAN": 6.3, "PBEsol": 7.5, "RPBE": 7.5, "spread": 1.2}, "perfect crystal": {"r²SCAN": 1.3, "PBEsol": 4.2, "RPBE": 3.3, "spread": 2.9}}, "at_400_C": {"easiest direction": {"r²SCAN": 9.5, "PBEsol": 10.2, "RPBE": 10.2, "spread": 0.7}, "perfect crystal": {"r²SCAN": 6.7, "PBEsol": 8.4, "RPBE": 7.8, "spread": 1.7}}}}, "structures": {"of": "F as an interstitial, at the boundary, relaxed in r²SCAN", "cell_A": [[7.9893, 6.3161, 0.0], [-7.9893, 6.3161, 0.0], [0.0, 0.0, 28.652]], "boundary_at_z_A": 14.33, "symbols": "Al Al Al Al Al Al Al Al Al Al Al Al Al Al Al Al Al Al Al Al Al Al Al Al Al Al Al Al Al Al Al Al Al Al Al Al Al Al Al Al Al Al Al Al Al Al Al Al Al Al Al Al Al Al Al Al Al Al Al Al Al Al Al Al Al Al Al Al Al Al Al Al Al Al Al Al Al Al Al Al Al Al Al Al Al Al Al Al Al Al Al Al Al Al Al Al Al Al Al Al Al Al Al Al Al Al Al Al Al Al Al Al Al Al Al Al Al Al Al Al Al Al Al Al Al Al Al Al Al Al Al Al Al Al Al Al Al Al Al Al Al Al Al Al Al Al Al Al Al Al Al Al Al Al Al Al Al Al Al Al Al Al Al Al Al Al Al Al Al Al Al Al Al Al Al Al F", "lowest_form_A": [[-1.0, 7.19, 0.0], [-3.0, 9.24, 0.0], [-3.0, 11.72, 1.29], [-1.0, 9.78, 1.79], [-1.0, 9.78, 26.86], [-3.0, 11.72, 27.37], [3.0, 0.87, 0.0], [1.0, 2.93, 0.0], [1.0, 5.41, 1.29], [3.0, 3.46, 1.79], [3.0, 3.46, 26.86], [1.0, 5.41, 27.37], [3.0, 7.19, 0.0], [1.0, 9.24, 0.0], [1.0, 11.72, 1.29], [3.0, 9.78, 1.79], [3.0, 9.78, 26.86], [1.0, 11.72, 27.37], [6.99, 7.19, 0.0], [4.99, 9.24, 0.0], [4.99, 11.72, 1.29], [6.99, 9.78, 1.79], [6.99, 9.78, 26.86], [4.99, 11.72, 27.37], [-3.0, 7.89, 2.37], [-1.0, 12.34, 3.03], [-2.99, 10.41, 3.72], [-1.0, 8.52, 4.29], [-3.0, 6.64, 4.93], [-0.99, 11.06, 5.56], [-2.99, 9.15, 6.2], [-1.0, 7.26, 6.82], [-2.99, 11.68, 7.46], [-0.99, 9.78, 8.09], [-2.99, 7.88, 8.73], [-0.98, 12.3, 9.36], [-2.98, 10.41, 10.01], [-1.0, 8.53, 10.58], [-2.97, 6.6, 11.27], [-0.98, 11.06, 11.96], [-2.95, 9.17, 12.54], [-0.96, 7.16, 13.02], [-2.56, 11.46, 14.33], [-0.78, 9.54, 14.32], [-0.98, 7.18, 15.63], [-2.95, 9.18, 16.11], [-0.98, 11.06, 16.7], [-2.98, 6.6, 17.38], [-1.0, 8.54, 18.08], [-2.98, 10.42, 18.64], [-0.99, 12.31, 19.29], [-2.98, 7.88, 19.92], [-0.99, 9.79, 20.56], [-2.98, 11.68, 21.19], [-1.0, 7.26, 21.83], [-2.99, 9.16, 22.45], [-1.0, 11.06, 23.09], [-2.99, 6.64, 23.72], [-1.0, 8.53, 24.36], [-2.99, 10.41, 24.94], [-1.0, 12.34, 25.62], [-3.0, 7.89, 26.28], [1.0, 1.57, 2.37], [3.0, 6.02, 3.03], [1.0, 4.09, 3.71], [3.0, 2.21, 4.29], [1.0, 0.32, 4.93], [3.0, 4.74, 5.56], [1.0, 2.84, 6.2], [3.01, 0.94, 6.82], [1.0, 5.36, 7.46], [3.01, 3.46, 8.09], [1.01, 1.56, 8.73], [3.0, 5.98, 9.32], [1.01, 4.09, 10.0], [3.02, 2.21, 10.59], [1.03, 0.28, 11.27], [3.0, 4.74, 11.87], [1.03, 2.85, 12.52], [3.04, 0.92, 13.03], [1.02, 5.45, 14.41], [3.03, 3.41, 14.32], [3.03, 0.92, 15.62], [1.02, 2.86, 16.13], [3.0, 4.75, 16.77], [1.02, 0.28, 17.38], [3.01, 2.22, 18.06], [1.01, 4.1, 18.66], [3.0, 5.99, 19.32], [1.01, 1.56, 19.92], [3.0, 3.47, 20.56], [1.0, 5.36, 21.19], [3.0, 0.94, 21.83], [1.0, 2.84, 22.45], [3.0, 4.74, 23.09], [1.0, 0.32, 23.72], [3.0, 2.21, 24.36], [1.0, 4.09, 24.94], [3.0, 6.02, 25.62], [1.0, 1.57, 26.28], [1.0, 7.89, 2.37], [3.0, 12.34, 3.03], [1.0, 10.41, 3.71], [3.0, 8.53, 4.29], [1.0, 6.64, 4.93], [3.0, 11.06, 5.56], [1.0, 9.16, 6.19], [3.0, 7.26, 6.82], [1.0, 11.68, 7.46], [3.01, 9.79, 8.08], [1.0, 7.89, 8.7], [3.01, 12.3, 9.36], [1.01, 10.43, 9.98], [3.01, 8.53, 10.54], [0.98, 6.6, 11.19], [3.02, 11.06, 11.94], [1.03, 9.16, 12.41], [2.9, 7.24, 12.96], [1.05, 11.74, 14.34], [2.98, 9.66, 14.32], [2.93, 7.26, 15.7], [1.02, 9.17, 16.24], [3.02, 11.06, 16.71], [0.98, 6.6, 17.45], [3.01, 8.54, 18.11], [1.01, 10.43, 18.67], [3.01, 12.3, 19.29], [1.0, 7.89, 19.95], [3.01, 9.79, 20.58], [1.01, 11.69, 21.19], [3.0, 7.26, 21.84], [1.0, 9.16, 22.46], [3.0, 11.06, 23.09], [1.0, 6.64, 23.72], [3.0, 8.53, 24.37], [1.0, 10.41, 24.94], [3.0, 12.34, 25.62], [1.0, 7.88, 26.28], [5.0, 7.89, 2.37], [6.99, 12.34, 3.03], [5.0, 10.41, 3.71], [7.0, 8.52, 4.29], [5.0, 6.64, 4.93], [7.0, 11.06, 5.56], [5.0, 9.15, 6.2], [7.0, 7.25, 6.82], [5.0, 11.68, 7.46], [7.0, 9.78, 8.09], [5.01, 7.88, 8.72], [6.99, 12.29, 9.34], [5.01, 10.41, 10.0], [7.01, 8.53, 10.57], [5.0, 6.61, 11.22], [7.01, 11.03, 11.92], [5.0, 9.16, 12.5], [7.06, 7.23, 13.02], [4.99, 11.74, 14.35], [7.0, 9.7, 14.32], [7.05, 7.24, 15.63], [5.0, 9.17, 16.16], [7.01, 11.04, 16.73], [5.0, 6.62, 17.43], [7.01, 8.54, 18.08], [5.0, 10.42, 18.65], [6.99, 12.3, 19.31], [5.01, 7.89, 19.94], [7.0, 9.78, 20.56], [5.0, 11.68, 21.19], [7.0, 7.26, 21.83], [5.0, 9.16, 22.46], [6.99, 11.06, 23.09], [5.0, 6.64, 23.72], [6.99, 8.53, 24.36], [5.0, 10.41, 24.94], [6.99, 12.34, 25.62], [4.99, 7.89, 26.28], [4.22, 6.53, 14.32]], "top_of_the_easiest_route_A": [[-1.0, 7.19, 0.0], [-3.0, 9.24, 0.0], [-3.0, 11.72, 1.29], [-1.0, 9.78, 1.79], [-1.0, 9.78, 26.86], [-3.0, 11.72, 27.37], [3.0, 0.87, 0.0], [1.0, 2.93, 0.0], [1.0, 5.41, 1.29], [3.0, 3.46, 1.79], [3.0, 3.46, 26.86], [1.0, 5.41, 27.37], [3.0, 7.19, 0.0], [1.0, 9.24, 0.0], [1.0, 11.72, 1.29], [3.0, 9.78, 1.79], [3.0, 9.78, 26.86], [1.0, 11.72, 27.37], [6.99, 7.19, 0.0], [4.99, 9.24, 0.0], [4.99, 11.72, 1.29], [6.99, 9.78, 1.79], [6.99, 9.78, 26.86], [4.99, 11.72, 27.37], [-3.0, 7.89, 2.37], [-1.0, 12.35, 3.02], [-3.0, 10.41, 3.7], [-1.0, 8.52, 4.28], [-2.99, 6.63, 4.93], [-0.99, 11.07, 5.53], [-3.0, 9.15, 6.18], [-0.99, 7.26, 6.8], [-2.99, 11.68, 7.45], [-0.99, 9.81, 8.02], [-3.0, 7.88, 8.68], [-0.98, 12.31, 9.34], [-2.99, 10.43, 9.97], [-0.98, 8.59, 10.41], [-2.99, 6.58, 11.2], [-0.98, 11.07, 11.89], [-2.95, 9.17, 12.43], [-0.98, 7.4, 12.74], [-3.0, 11.76, 14.37], [-0.98, 9.78, 14.32], [-0.98, 7.4, 15.91], [-2.95, 9.17, 16.22], [-0.98, 11.08, 16.75], [-2.99, 6.58, 17.45], [-0.99, 8.59, 18.24], [-2.99, 10.43, 18.68], [-0.99, 12.31, 19.3], [-3.0, 7.88, 19.97], [-0.99, 9.81, 20.63], [-2.99, 11.68, 21.2], [-0.99, 7.26, 21.85], [-3.0, 9.16, 22.47], [-1.0, 11.07, 23.12], [-2.99, 6.64, 23.73], [-1.0, 8.52, 24.37], [-3.0, 10.41, 24.95], [-1.0, 12.34, 25.63], [-3.0, 7.88, 26.29], [1.0, 1.57, 2.37], [3.0, 6.02, 3.03], [1.0, 4.09, 3.71], [3.0, 2.21, 4.28], [1.0, 0.32, 4.92], [3.0, 4.74, 5.56], [1.0, 2.84, 6.2], [3.0, 0.94, 6.81], [1.01, 5.36, 7.46], [3.0, 3.46, 8.08], [1.01, 1.56, 8.72], [3.01, 5.98, 9.34], [1.02, 4.08, 9.99], [3.01, 2.19, 10.58], [1.02, 0.27, 11.27], [3.02, 4.7, 11.93], [1.04, 2.82, 12.53], [3.05, 0.84, 13.02], [1.36, 5.12, 14.33], [3.17, 3.22, 14.32], [3.06, 0.85, 15.64], [1.03, 2.82, 16.12], [3.02, 4.7, 16.73], [1.02, 0.28, 17.38], [3.01, 2.2, 18.08], [1.02, 4.08, 18.66], [3.01, 5.98, 19.31], [1.01, 1.56, 19.93], [3.0, 3.46, 20.57], [1.01, 5.36, 21.2], [3.0, 0.94, 21.84], [1.0, 2.84, 22.46], [3.0, 4.74, 23.1], [1.0, 0.32, 23.73], [3.0, 2.21, 24.37], [1.0, 4.09, 24.94], [3.0, 6.02, 25.63], [1.0, 1.57, 26.28], [1.0, 7.89, 2.37], [3.0, 12.34, 3.03], [1.0, 10.41, 3.7], [3.0, 8.52, 4.28], [1.0, 6.63, 4.93], [3.0, 11.06, 5.56], [1.01, 9.15, 6.18], [3.01, 7.25, 6.81], [1.01, 11.68, 7.45], [3.01, 9.77, 8.08], [1.03, 7.88, 8.69], [3.0, 12.29, 9.34], [1.03, 10.42, 9.97], [3.01, 8.51, 10.58], [1.03, 6.58, 11.21], [3.0, 11.01, 11.93], [0.99, 9.17, 12.43], [2.98, 7.16, 13.02], [1.04, 11.77, 14.38], [2.85, 9.53, 14.32], [2.96, 7.16, 15.63], [0.99, 9.17, 16.22], [3.0, 11.01, 16.73], [1.02, 6.58, 17.45], [3.01, 8.52, 18.08], [1.02, 10.43, 18.69], [3.0, 12.29, 19.31], [1.03, 7.88, 19.96], [3.01, 9.78, 20.57], [1.01, 11.68, 21.2], [3.01, 7.25, 21.84], [1.01, 9.16, 22.47], [3.0, 11.06, 23.1], [1.0, 6.63, 23.72], [3.0, 8.52, 24.37], [1.0, 10.41, 24.95], [3.0, 12.34, 25.62], [1.0, 7.89, 26.29], [4.99, 7.89, 2.37], [6.99, 12.34, 3.03], [5.0, 10.4, 3.71], [6.99, 8.52, 4.29], [5.0, 6.64, 4.92], [7.0, 11.05, 5.56], [5.0, 9.15, 6.2], [7.0, 7.26, 6.82], [5.0, 11.67, 7.45], [7.0, 9.77, 8.08], [5.01, 7.88, 8.72], [7.0, 12.3, 9.31], [5.0, 10.39, 9.99], [7.0, 8.52, 10.59], [5.0, 6.59, 11.27], [7.01, 11.05, 11.86], [4.99, 9.13, 12.53], [7.01, 7.22, 13.04], [4.67, 11.44, 14.36], [7.01, 9.73, 14.32], [7.01, 7.24, 15.62], [4.98, 9.14, 16.13], [7.0, 11.05, 16.78], [5.0, 6.6, 17.38], [7.0, 8.53, 18.06], [5.0, 10.4, 18.66], [7.0, 12.3, 19.34], [5.0, 7.88, 19.93], [7.0, 9.78, 20.57], [5.0, 11.68, 21.2], [7.0, 7.26, 21.84], [5.0, 9.15, 22.46], [6.99, 11.06, 23.1], [5.0, 6.64, 23.73], [6.99, 8.52, 24.37], [5.0, 10.41, 24.94], [6.99, 12.34, 25.62], [4.99, 7.88, 26.28], [-1.0, 6.6, 14.32]]}, "run_times": ["search for forms and paths on the learned potential PET-MAD, 38 runs (107 to 177 atoms): 2 to 2,248 s each on 8 vCPUs (AMD EPYC, Intel Xeon).", "search for forms and paths on the learned potential PET-MAD, 2 runs (175 to 177 atoms): 3,233 to 12,218 s each on 16 vCPUs (AMD EPYC, Intel Xeon).", "force constants on the learned potential PET-MAD, from which DFT's optimiser starts, 26 runs (175 to 177 atoms): 51 to 394 s each on 8 vCPUs (AMD EPYC, Intel Xeon).", "r²SCAN relaxations of forms, paths and saddles in the DFT code, 34 runs (175 to 177 atoms): 10 to 216 s each on one H100.", "r²SCAN single point, with a search for lower electronic states, in the DFT code, 29 runs (175 to 177 atoms): 23 to 33 s each on one H100.", "PBEsol stresses of the perfect crystal, for its lattice, in the DFT code (1 atoms): 4 s on 16 vCPUs (AMD EPYC).", "PBEsol single point, with a search for lower electronic states, in the DFT code, 13 runs (107 to 177 atoms): 15 to 20 s each on one H100.", "RPBE stresses of the perfect crystal, for its lattice, in the DFT code (1 atoms): 4 s on 16 vCPUs (AMD EPYC).", "RPBE single point, with a search for lower electronic states, in the DFT code, 12 runs (175 to 177 atoms): 18 to 28 s each on one H100.", "r²SCAN relaxations of forms, paths and saddles in the DFT code, 10 runs (107 to 109 atoms): 70 to 325 s each on 8 vCPUs (AMD EPYC).", "r²SCAN single point, with a search for lower electronic states, in the DFT code (108 atoms): 18 s on one H200.", "PBEsol single point, with a search for lower electronic states, in the DFT code, 2 runs (107 to 108 atoms): 12 to 13 s each on one H200.", "RPBE single point, with a search for lower electronic states, in the DFT code, 3 runs (107 to 108 atoms): 12 to 16 s each on one H200.", "r²SCAN single point, with a search for lower electronic states, in the DFT code, 2 runs (107 atoms): 98 to 104 s each on 16 vCPUs (AMD EPYC).", "r²SCAN single point, with a search for lower electronic states, in the DFT code, 3 runs (108 to 109 atoms): 141 to 145 s each on 8 vCPUs (AMD EPYC).", "PBEsol single point, with a search for lower electronic states, in the DFT code, 3 runs (108 to 109 atoms): 65 to 68 s each on 8 vCPUs (AMD EPYC).", "RPBE single point, with a search for lower electronic states, in the DFT code, 3 runs (108 to 109 atoms): 78 to 82 s each on 8 vCPUs (AMD EPYC)."]}